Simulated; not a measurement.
{"formula": "SrMg3Cu", "space_group": "P2_1/m", "property": "plasma frequency and Fermi velocity", "method": {"name": "r²SCAN", "program": "The DFT code and BoltzTraP2 26.3.1", "known_error": "In our tests on 28 metals, its plasma frequencies missed the measured ones by 13% in the median and were mostly too high, most of all in the magnets Fe and FeSn, at 1.7 and 2.6 times the measured."}, "notes": ["BoltzTraP2 interpolated the bands from 1744 irreducible k-points. The sums over the Fermi surface are at 300 K, without spin–orbit coupling. The plasma frequency is Drude's, unscreened. All electrons are taken to have one mean free path λ, which isn't calculated. Correlations that make electrons heavier are left out."], "values": {"plasma_frequency_eV": 4.28, "rms_fermi_velocity_1e5_m_per_s": 5.83, "resistivity_times_mean_free_path_1e-16_ohm_m2": 17.3, "lowest_plasma_frequency_eV": 3.9, "highest_plasma_frequency_eV": 4.88, "resistivity_times_mean_free_path_along_best_axis_1e-16_ohm_m2": 14.1, "resistivity_times_mean_free_path_along_worst_axis_1e-16_ohm_m2": 20.7}, "structure": {"cell": {"a": 5.833, "b": 6.132, "c": 7.517, "beta": 113.15}, "sites": [["Sr", "2e", 0.2003, 0.25, 0.13], ["Mg", "2e", 0.6647, 0.25, 0.6207], ["Mg", "4f", 0.2276, 0.0057, 0.7014], ["Cu", "2e", 0.6109, 0.25, 0.9652]], "relaxed_in": "r²SCAN", "starting_structure": "a calculated one from the Alexandria database"}, "ground_state": {"method": "r²SCAN", "program": "dft", "energy_above_hull_meV_per_atom": 83, "magnetic_order": "none"}, "notes_on_the_results": {"notes": ["The plasma frequency is 4.88 eV at 5° from the normal to the ab plane, 3.97 along b and 3.90 at 5° from a, with a root mean square of 4.28. On their own k-mesh, these sums have 0.51 states per eV and atom at the Fermi level.", "The resistivity times λ is 14.1 × 10⁻¹⁶ Ω m² at 8° from the normal to the ab plane, 18.5 along b and 20.7 at 8° from a, with a harmonic mean of 17.3."]}, "run_times": {"this_property": ["r²SCAN single point with band energies, 7 runs (10 atoms, 192 k-points): from 16 s (bands at 104 k-points) to 74 s (bands at 1,744 k-points) on 16 vCPUs (Intel Xeon), summing to 4.2 min.", "BoltzTraP2, band interpolation and Boltzmann transport, 4 runs (10 atoms, 6 bands): from 4 s (104 irreducible k-points) to 18 s (1,744 irreducible k-points) on 4 vCPUs (AMD EPYC), summing to 34 s.", "Together these used 69 vCPU-minutes."]}}